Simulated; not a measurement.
{"material": "amorphous SiO₂/largely crystalline HfO₂ with an oxide layer of 75% Ac and 25% Ce", "family": "dipole layers between amorphous silica and largely crystalline hafnia", "design": {"dopant": "Ac", "codopant": "Ce", "share": 25}, "added_cations_1e14_per_cm2": {"Ac": 5.44, "Ce": 1.81}, "method": "Learned potentials made this structure. NEP89 quenched the two films, and PET-MAD relaxed them, and then, with every mass set to 25 u, melted the middle of the stack at 5000 K, held it at 3200 K for 4.5 ps, cooled it to 1400 K in 9 ps and then to 100 K, and relaxed it. r²SCAN at 500 eV (PAW, Γ point, dipole correction) then relaxed it for up to 12 steps, towards 0.12 eV/Å. Atoms tagged 0 stayed where the potentials put them, and those tagged 2 moved as one body. The undoped stacks' and crystalline oxides' values were calculated beforehand in the DFT code, with the same PAW files. A threshold shift is the vacuum step of a blank, which is the same stack with a layer of HfO₂, less this stack's.", "check_against_measurements": "This method missed its check: for six elements, differences between mean shifts were 0.32 V off, where 0.25 was allowed and predicting no change gives 0.44. That supports a large change's direction, and not its size. The other quantities are unchecked. No measured shift was compared for Ac. No measured shift was compared for Ce.", "limits": "There is no silicon channel, gate metal or fixed charge, and the layer was put at the interface by hand. The potentials have no explicit long-range electrostatics. PET-MAD's energies favour large dipoles more than r²SCAN's do, so it probably exaggerates differences between layers. The slab's free faces can set its gap. The melt's height is fixed by an assumed volume for each oxide, which the added thickness mostly repeats.", "note": "This is one small glass. Its step scatters from glass to glass by 0.6 to 1.2 V, depending on the layer, so only the mean of many is a prediction. A state's shares are as the DFT code divides it among the atoms, and another division would give other shares.", "zero_of_the_shifts": "The blank only adds HfO₂ to HfO₂, which should shift nothing, yet its vacuum step lies 0.26 ± 0.05 V from that of the stack with no layer, for an unknown cause. So the zero of these shifts is unsure by about that much, and those from the blank were mostly more negative than the measured ones.", "threshold_shift_of_all_cells_V": {"mean": -0.518, "standard_error": 0.067, "cells": 126, "mean_from_the_stack_with_no_layer": -0.249}, "r2SCAN": {"vacuum_step_hafnia_less_silica_eV": -1.008, "slab_gap_eV": 1.164, "highest_filled_state_shares": {"Si": 0.0, "O": 0.95, "Hf": 0.03, "Ce": 0.0, "Ac": 0.02}, "lowest_empty_state_shares": {"Si": 0.0, "O": 0.04, "Hf": 0.0, "Ce": 0.96, "Ac": 0.0}, "threshold_shift_V": -0.388, "largest_force_left_eV_per_angstrom": 0.078, "dopants": {"Ac": {"effective_coordination_number": 5.3, "oxygen_bond_angstrom": 2.512, "share_of_its_oxygens_on_Si": 0.36, "share_of_its_oxygens_on_Hf": 0.68}, "Ce": {"effective_coordination_number": 4.88, "oxygen_bond_angstrom": 2.247, "share_of_its_oxygens_on_Si": 0.18, "share_of_its_oxygens_on_Hf": 0.73}}, "Si_O_Si_bridges": 42, "oxygens_on_one_Si": 12, "O_O_bonds": 0}, "structure_from_the_learned_potentials": {"cell_angstrom": [10.5, 10.5, 30.0], "elements": "Si O O Si O O O O O O O O O O Si O O O O Si O Si O Si O O O Si O O Si O Si Si O O O O O Si O O Si Si Si Si Si O O O O O O Si Si O O O Si Si Si Si O O O O O O Si Si O O O O Hf O O Hf Hf O O Hf O O O O O Hf Hf O O Hf Hf O O Hf O O O O O Hf O O O Hf Hf Hf O O Hf O O O Hf O O O O O O O O Hf O Hf Hf Hf Hf O O O O O O O O Hf Hf Hf Hf O O O Ce O O Ac Ac Ac O O O O Ac O O O Ac Ce O O Ac O O", "tags": "100111110011010010000000101011011001100100010100000110010011110011111001221221222221111112221121211121212221121212221122112211212111221212221111111111111111111111111", "positions_angstrom": [[5.844, 5.537, 10.045], [6.033, 1.217, 6.483], [3.886, 8.082, 8.799], [4.785, 4.801, 12.848], [0.267, 1.419, 12.391], [9.934, 7.399, 11.734], [9.622, 0.591, 10.237], [6.544, 4.07, 10.295], [4.447, 2.524, 8.21], [1.002, 2.716, 5.446], [2.92, 1.264, 12.716], [8.326, 2.506, 11.764], [8.086, 0.843, 8.169], [1.392, 8.16, 9.906], [3.244, 1.565, 8.739], [6.092, 9.52, 8.015], [2.003, 3.775, 11.742], [9.304, 9.105, 8.218], [6.905, 5.936, 6.212], [1.547, 9.244, 6.05], [5.449, 5.414, 8.462], [9.769, 4.477, 8.679], [0.288, 3.91, 7.579], [2.596, 6.413, 6.173], [10.044, 0.524, 14.776], [10.462, 9.365, 5.771], [7.786, 9.307, 10.256], [6.982, 0.121, 7.185], [3.417, 10.053, 20.844], [4.854, 5.564, 11.367], [2.14, 1.703, 6.061], [0.109, 5.032, 12.654], [9.323, 6.046, 12.456], [4.805, 9.402, 8.986], [7.857, 9.764, 6.117], [8.901, 3.405, 9.471], [1.874, 6.45, 11.61], [8.753, 5.523, 7.989], [1.642, 5.239, 5.575], [3.043, 2.522, 11.741], [5.622, 3.816, 6.31], [9.032, 7.354, 6.154], [8.516, 5.862, 6.425], [9.309, 1.839, 15.452], [4.952, 2.414, 6.659], [9.304, 1.153, 11.756], [9.152, 8.893, 6.582], [4.192, 6.049, 6.153], [2.104, 0.169, 5.509], [2.278, 7.878, 5.468], [9.487, 4.816, 5.564], [2.972, 1.99, 10.241], [1.271, 9.041, 12.545], [5.515, 5.344, 6.826], [2.284, 7.912, 8.55], [5.264, 9.314, 10.534], [2.138, 6.531, 7.728], [2.01, 1.713, 7.697], [8.7, 10.21, 9.253], [1.023, 7.87, 11.461], [1.113, 5.04, 11.321], [8.033, 3.748, 10.794], [3.814, 0.082, 8.577], [1.738, 9.137, 7.653], [0.318, 5.031, 9.909], [9.564, 1.696, 17.083], [6.603, 6.976, 10.148], [6.539, 8.21, 12.53], [6.6, 8.422, 10.931], [0.465, 4.179, 5.988], [3.65, 2.209, 5.711], [8.696, 6.426, 13.857], [7.322, 10.066, 24.487], [2.074, 3.055, 24.505], [9.883, 10.168, 17.87], [2.074, 10.06, 24.493], [4.517, 6.552, 24.554], [2.196, 8.341, 20.438], [5.946, 3.055, 23.013], [9.761, 3.059, 24.551], [7.321, 3.062, 24.481], [0.701, 10.06, 23.021], [9.763, 6.562, 24.545], [1.162, 3.018, 20.799], [4.704, 2.767, 16.575], [0.838, 1.237, 18.729], [6.176, 9.716, 14.789], [7.341, 4.743, 20.323], [1.409, 0.371, 13.688], [2.074, 6.562, 24.503], [4.517, 3.05, 24.549], [0.703, 3.061, 23.03], [2.005, 4.971, 20.377], [8.741, 5.966, 19.63], [10.086, 4.81, 22.735], [4.822, 10.132, 19.353], [2.11, 8.308, 22.541], [0.862, 9.974, 20.864], [6.15, 1.302, 18.876], [6.16, 3.039, 20.879], [7.358, 8.309, 22.536], [9.84, 6.278, 17.784], [10.084, 8.311, 22.729], [3.289, 6.615, 20.399], [2.113, 4.812, 22.548], [8.616, 8.31, 24.118], [3.366, 1.302, 24.126], [7.419, 1.353, 20.414], [6.244, 10.157, 20.892], [7.36, 4.818, 22.532], [4.937, 2.934, 18.514], [4.517, 10.052, 24.551], [8.166, 6.833, 16.813], [9.763, 10.06, 24.544], [8.613, 1.31, 24.115], [7.357, 1.311, 22.529], [6.249, 6.405, 20.767], [9.106, 4.29, 17.505], [10.085, 1.313, 22.731], [4.83, 1.303, 22.73], [4.899, 10.28, 17.143], [10.099, 8.231, 18.563], [4.835, 4.806, 22.738], [3.366, 8.302, 24.127], [0.764, 4.777, 18.794], [6.412, 9.027, 16.75], [8.613, 4.81, 24.118], [2.009, 1.114, 20.42], [5.947, 10.056, 23.019], [0.866, 6.678, 20.908], [3.535, 1.356, 19.02], [8.76, 0.104, 19.555], [2.11, 1.315, 22.541], [4.833, 8.304, 22.736], [6.274, 4.5, 18.566], [7.323, 6.561, 24.497], [6.169, 8.571, 18.737], [0.704, 6.561, 23.026], [5.952, 6.556, 23.024], [3.369, 4.803, 24.131], [10.14, 3.061, 18.68], [3.149, 9.68, 14.627], [3.55, 4.244, 19.219], [9.896, 3.277, 14.954], [4.518, 8.154, 14.118], [5.328, 7.468, 16.033], [4.365, 3.22, 12.413], [4.802, 6.503, 18.642], [1.463, 4.389, 14.845], [7.783, 4.838, 15.536], [3.727, 5.637, 13.761], [8.39, 5.178, 11.488], [0.491, 5.926, 16.149], [8.701, 2.994, 20.051], [8.476, 8.991, 14.087], [3.29, 8.734, 18.726], [1.026, 9.759, 16.744], [8.324, 9.66, 16.688], [8.206, 8.226, 20.272], [2.672, 0.359, 16.832], [7.695, 1.996, 15.198], [8.407, 0.12, 12.568], [5.483, 1.727, 14.566], [6.07, 4.403, 13.765], [2.048, 1.697, 15.22]]}, "structure_after_r2SCAN": {"cell_angstrom": [10.5, 10.5, 30.0], "elements": "Si O O Si O O O O O O O O O O Si O O O O Si O Si O Si O O O Si O O Si O Si Si O O O O O Si O O Si Si Si Si Si O O O O O O Si Si O O O Si Si Si Si O O O O O O Si Si O O O O Hf O O Hf Hf O O Hf O O O O O Hf Hf O O Hf Hf O O Hf O O O O O Hf O O O Hf Hf Hf O O Hf O O O Hf O O O O O O O O Hf O Hf Hf Hf Hf O O O O O O O O Hf Hf Hf Hf O O O Ce O O Ac Ac Ac O O O O Ac O O O Ac Ce O O Ac O O", "tags": "100111110011010010000000101011011001100100010100000110010011110011111001221221222221111112221121211121212221121212221122112211212111221212221111111111111111111111111", "positions_angstrom": [[5.921, 5.506, 10.006], [6.033, 1.217, 6.483], [3.886, 8.082, 8.799], [4.921, 4.686, 12.757], [0.345, 1.361, 12.332], [9.902, 7.288, 11.716], [9.672, 0.597, 10.205], [6.54, 3.991, 10.219], [4.447, 2.524, 8.21], [1.002, 2.716, 5.446], [2.974, 1.185, 12.639], [8.437, 2.536, 11.726], [8.086, 0.843, 8.169], [1.396, 8.105, 9.91], [3.244, 1.565, 8.739], [6.092, 9.52, 8.015], [2.008, 3.728, 11.815], [9.304, 9.105, 8.218], [6.905, 5.936, 6.212], [1.547, 9.244, 6.05], [5.449, 5.414, 8.462], [9.769, 4.477, 8.679], [0.288, 3.91, 7.579], [2.596, 6.413, 6.173], [10.084, 0.426, 14.572], [10.462, 9.365, 5.771], [7.834, 9.308, 10.221], [6.982, 0.121, 7.185], [3.511, 9.597, 20.38], [4.968, 5.579, 11.343], [2.14, 1.703, 6.061], [0.04, 4.907, 12.612], [9.261, 5.919, 12.423], [4.805, 9.402, 8.986], [7.857, 9.764, 6.117], [8.892, 3.36, 9.385], [1.846, 6.369, 11.633], [8.753, 5.523, 7.989], [1.642, 5.239, 5.575], [3.048, 2.474, 11.714], [5.622, 3.816, 6.31], [9.032, 7.354, 6.154], [8.516, 5.862, 6.425], [9.357, 1.684, 15.318], [4.952, 2.414, 6.659], [9.353, 1.149, 11.734], [9.152, 8.893, 6.582], [4.192, 6.049, 6.153], [2.104, 0.169, 5.509], [2.278, 7.878, 5.468], [9.487, 4.816, 5.564], [2.897, 2.01, 10.203], [1.157, 8.942, 12.536], [5.515, 5.344, 6.826], [2.284, 7.912, 8.55], [5.311, 9.273, 10.519], [2.138, 6.531, 7.728], [2.01, 1.713, 7.697], [8.734, 10.232, 9.238], [0.986, 7.767, 11.446], [1.086, 4.957, 11.336], [8.039, 3.703, 10.719], [3.814, 0.082, 8.577], [1.738, 9.137, 7.653], [0.329, 4.974, 9.905], [9.68, 1.392, 16.916], [6.676, 6.954, 9.987], [6.664, 8.04, 12.373], [6.671, 8.366, 10.804], [0.465, 4.179, 5.988], [3.65, 2.209, 5.711], [8.606, 6.279, 13.809], [7.432, 9.657, 24.036], [2.184, 2.646, 24.053], [10.178, 9.812, 17.521], [2.184, 9.651, 24.041], [4.627, 6.143, 24.102], [2.06, 7.968, 19.845], [6.056, 2.646, 22.562], [9.871, 2.65, 24.099], [7.431, 2.654, 24.029], [0.811, 9.652, 22.569], [9.873, 6.153, 24.093], [1.266, 2.614, 20.308], [4.92, 2.545, 16.263], [1.102, 0.747, 18.282], [6.412, 9.347, 14.578], [7.547, 4.35, 19.908], [1.46, 0.252, 13.62], [2.184, 6.153, 24.052], [4.628, 2.641, 24.097], [0.813, 2.653, 22.578], [2.223, 4.606, 19.968], [9.035, 5.567, 19.51], [10.197, 4.401, 22.284], [4.963, 9.773, 18.97], [2.22, 7.899, 22.09], [0.958, 9.655, 20.47], [6.357, 0.878, 18.446], [6.284, 2.637, 20.397], [7.468, 7.901, 22.084], [10.106, 5.941, 17.625], [10.195, 7.902, 22.278], [3.329, 6.351, 19.793], [2.223, 4.404, 22.096], [8.726, 7.902, 23.666], [3.476, 0.894, 23.675], [7.606, 0.945, 19.98], [6.379, 9.778, 20.477], [7.47, 4.409, 22.08], [5.176, 2.556, 18.198], [4.627, 9.644, 24.1], [8.305, 6.657, 16.983], [9.873, 9.652, 24.092], [8.723, 0.901, 23.663], [7.467, 0.902, 22.078], [6.384, 5.98, 20.313], [9.301, 4.014, 17.364], [10.196, 0.904, 22.279], [4.94, 0.894, 22.278], [5.112, 9.889, 16.768], [10.707, 7.923, 18.411], [4.945, 4.398, 22.287], [3.476, 7.893, 23.675], [1.076, 4.385, 18.338], [6.724, 8.616, 16.487], [8.723, 4.401, 23.667], [2.202, 0.704, 20.008], [6.058, 9.647, 22.567], [0.989, 6.224, 20.484], [3.752, 1.019, 18.657], [8.93, -0.323, 19.155], [2.22, 0.906, 22.09], [4.944, 7.895, 22.284], [6.518, 4.153, 18.11], [7.433, 6.152, 24.046], [6.212, 8.188, 18.4], [0.814, 6.152, 22.575], [6.062, 6.148, 22.572], [3.479, 4.394, 23.68], [10.361, 2.694, 18.413], [3.491, 9.433, 14.317], [3.814, 3.874, 18.925], [9.966, 3.114, 14.866], [4.856, 7.886, 13.857], [5.684, 7.039, 15.706], [4.405, 3.166, 12.286], [4.951, 6.09, 18.189], [1.568, 4.133, 14.739], [7.742, 4.602, 15.531], [3.92, 5.565, 13.698], [8.363, 5.174, 11.333], [0.598, 5.799, 15.924], [8.879, 2.584, 19.738], [8.822, 8.861, 13.827], [3.21, 8.576, 18.147], [1.104, 9.418, 16.084], [8.595, 9.313, 16.38], [8.291, 7.828, 19.848], [2.902, -0.197, 16.539], [7.75, 1.852, 15.132], [8.355, 0.162, 12.489], [5.614, 1.391, 14.306], [6.234, 4.248, 13.567], [2.202, 1.403, 15.15]]}, "run_times": ["melt and quench of 2 cells with the learned potential PET-MAD, 64 runs (165 atoms): 2,107 to 7,137 s each on 4 vCPUs (AMD EPYC, Intel Xeon).", "r²SCAN relaxation, 128 runs (165 atoms): 450 to 18,720 s each on 16 vCPUs (AMD EPYC, Intel Xeon).", "HSE06 single point, 4 runs (165 atoms): 809 to 3,202 s each on 16 vCPUs (AMD EPYC, Intel Xeon)."]}